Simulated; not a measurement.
{"formula": "MgZn7Se8", "space_group": "F-43m", "property": "a dopant's or impurity's charge states, levels and formation energy", "of": {"defect": "La on Mg's site"}, "series": ["Guests on Mg's site in MgZn7Se8 (F-43m)", "La on Mg's site in different crystals"], "results": {"r²SCAN": {"method": {"name": "r²SCAN supercell at one k-point, searched from several starting structures in PBEsol, corrected for its size, and set against HSE06's band edges, with the energies of the states that are stable or nearly so from a larger supercell of 128 atoms", "program": "VASP 6.6.1 for the supercells and the alignment of the band edges, and our DFT code for the host's permittivities, gap in HSE06 and competing phases, with our own scripts for the search, the relaxations and the size correction", "known_error": "As it's run here, 16 levels of single donors were 0.12 eV from measured ones on average, or 39% of their mean depth. It gave no value for 4 more, which may be the harder ones. The tests of the method as it's run here weren't blind: the calculation, and our rules for which values count, were refined after results on those cases had been seen, though nothing was fitted to them. With earlier builds and no larger supercell, a blind test missed our pass mark on 20 donors, whose depths were 0.15 eV from measured ones on average (75% of the mean depth). Formation energies were checked only for 8 interstitial 3d metals in Si, and were 0.43 eV (16%) from measured ones on average, and mostly too low.", "formation_energies": "They are VASP's, all raised by 0.03 eV, which is our DFT code's difference from it on single points at a charge of +1, each with its own elements. That is because VASP's PAW files here are lighter."}, "values": {"host_band_gap_in_HSE06_eV": 2.5, "stable_charges": [1, 0], "transition_levels": [{"charges": "+1/0", "rests_on": "a hydrogen-like model with r²SCAN's band mass", "above_valence_band_eV": 2.47, "below_conduction_band_eV": 0.02, "kind": "shallow donor"}], "formation_energy_with_fermi_level_at_valence_band_top_eV": {"+1": 0.41, "0": 2.88, "-1": 6.07}, "formation_energy_with_fermi_level_in_mid_gap_eV": 1.66, "growth_for_these_energies": {"favours_the_defect": "most", "chemical_potentials_from_elements_at_0_K_eV": {"La": -3.31, "Mg": -1.26}, "in_equilibrium_with": ["the phases into which the crystal would decompose, in its place", "solid LaZn₁₃ from the Materials Project", "solid ZnSe from the Materials Project", "solid MgSe from the Materials Project", "solid La₂Se₃ (structure by analogy)"]}}, "bader_charges": {"method": "Bader's partition of r²SCAN's density in our DFT code, on VASP's structures and spins, in units of e. They are usually much smaller than formal charges.", "by_the_cell's_charge": {"+1": {"guest": 1.82, "atom_that_it_replaces": 1.64, "nearest_neighbours": [{"element": "Se", "count": 4, "mean_charge": -0.94, "in_the_perfect_crystal": -1.04}]}}}, "second_code": {"method": "Our DFT code repeated the stable states in r²SCAN as single points on VASP's structures and spins, with its own PAW files and its own energies of the elements. It then searched each for a lower electronic state, with the spin free and the atoms held. The structures, the band edges, any change in a larger supercell and any hydrogen-like estimate are taken from the first calculation, so those aren't checked.", "formation_energy_from_the_elements_in_mid_gap": {"VASP_eV": -0.42, "dft_eV": -0.39, "difference_as_percent": 6.4}, "search_by_charge": {"+1": "It found no state more than 0.05 eV lower."}}}, "HSE06": {"method": {"name": "HSE06 supercell at one k-point, with the atoms relaxed from where r²SCAN left them after a search in PBEsol, and corrected for its size, with r²SCAN's changes of energy in a larger supercell of 128 atoms", "program": "Our DFT code, after the semilocal runs in VASP 6.6.1, with our own scripts for the search, the relaxations and the size correction", "known_error": "As it's run here, 19 levels of single donors were 0.10 eV from measured ones on average, or 32% of their mean depth. It gave no value for 1 more, which may be the harder ones. The tests of the method as it's run here weren't blind: the calculation, and our rules for which values count, were refined after results on those cases had been seen, though nothing was fitted to them. With an earlier build of VASP, no larger supercell and the atoms held, a blind test missed our pass mark on 20 donors, whose depths were 0.13 eV from measured ones on average (59% of the mean depth)."}, "values": {"host_band_gap_eV": 2.5, "stable_charges": [1, 0], "transition_levels": [{"charges": "+1/0", "rests_on": "a hydrogen-like model with r²SCAN's band mass", "above_valence_band_eV": 2.47, "below_conduction_band_eV": 0.02, "kind": "shallow donor"}]}}, "DD-RSH-CAM": {"method": {"name": "DD-RSH-CAM supercell at one k-point, with the atoms relaxed from where r²SCAN left them after a search in PBEsol, and corrected for its size, with r²SCAN's changes of energy in a larger supercell of 128 atoms", "program": "Our DFT code, after the semilocal runs in VASP 6.6.1, with our own scripts for the search, the relaxations and the size correction", "known_error": "As it's run here, 20 levels of single donors were 0.15 eV from measured ones on average, or 50% of their mean depth, and mostly too deep. The tests of the method as it's run here weren't blind: the calculation, and our rules for which values count, were refined after results on those cases had been seen, though nothing was fitted to them. With an earlier build of VASP, no larger supercell and the atoms held, a blind test missed our pass mark on 17 donors, whose depths were 0.19 eV from measured ones on average (79% of the mean depth)."}, "values": {"host_band_gap_eV": 3.2, "stable_charges": [1, 0], "transition_levels": [{"charges": "+1/0", "rests_on": "a hydrogen-like model with r²SCAN's band mass", "above_valence_band_eV": 3.18, "below_conduction_band_eV": 0.02, "kind": "shallow donor"}]}}}, "agreement": "The functionals r²SCAN, HSE06 and DD-RSH-CAM agree that this defect can turn positive (a donor level), and that it is stable at a charge of +1 and 0. A level counts here however deep it is, and needn't dope the crystal. The one level that can be compared is (+1/0): r²SCAN, HSE06 and DD-RSH-CAM make it shallow by the same hydrogen-like model, and differ by under 1% of the gap. These results aren't independent: the hybrids start from r²SCAN's structures and spins, or from each other's, and try no other charge, and r²SCAN takes HSE06's band edges.", "formation_energy_from_the_elements_in_mid_gap": {"about": "The guest comes from its element at 0 K, and any atom that it replaces returns to its own, so no compound limits their chemical potentials. The Fermi level is in the middle of HSE06's gap, and each method has its own lowest charge there. The elements have r²SCAN's structures and magnetic orders in each method, but for weak moments and moves worth under 0.05 eV, and any change that r²SCAN found in a larger supercell is added in each. Unless it's noted otherwise, the r²SCAN and rev-vdW-DF2 values are VASP's, shifted by our DFT code's difference from it on single points in r²SCAN. The HSE06 value comes from the same code and supercells as its levels, with no dispersion forces. The rev-vdW-DF2 value comes from single points in VASP on r²SCAN's structures and spins, at each charge within 0.5 eV of the lowest in r²SCAN. HSE06's and rev-vdW-DF2's formation energies haven't been checked against measurements. HSE06's value rests on elemental La, and a hybrid is poorly suited to a metal with partly filled d bands.", "r²SCAN": {"program": "VASP, shifted towards our DFT code", "charge": 1, "energy_eV": -0.39}, "HSE06": {"program": "our DFT code", "charge": 1, "energy_eV": -0.41, "by_charge_with_fermi_level_at_valence_band_top_eV": {"+1": -1.66}}, "rev-vdW-DF2": {"program": "VASP, shifted towards our DFT code", "charge": 1, "energy_eV": -0.16}, "agreement": {"on_the_sign": "they agree", "spread_eV": 0.25, "spread_as_percent_of_the_mean_size": 78}}, "explaining_quantities": {"about": "These are for the first supercell, and the charges that came out stable, except those whose energy is only an estimate. Each functional relaxes from the last one's structure, and stops once it's predicted to gain under 8 meV more (16 in r²SCAN, after its first step), so distances may be a few hundredths of an Å off its own minimum, or still the last one's. One k-point can split bonds that should be equal, by as much as 6% for a soft centre in a narrow gap, and so a splitting of that size doesn't show a real distortion. A guest's move off its site may be false too. Orbitals are Kohn–Sham ones at the supercell's one k-point, which misses the band edges, and count from that functional's own valence-band top with no correction for the cell's charge, so they aren't transition levels. The nearest atoms needn't all be bonded.", "host_band_edges_on_r²SCAN's_structure_with_the_mean_potentials_aligned": {"r²SCAN": {"valence_band_top_eV": 0.0, "conduction_band_bottom_eV": 1.95}, "HSE06": {"valence_band_top_eV": -0.34, "conduction_band_bottom_eV": 2.16}}, "host_static_permittivity_in_r²SCAN_principal_values": [9.2, 9.2, 9.2], "r²SCAN": {"moments_and_shares": "within VASP's atomic spheres", "nearest_atoms_of_the_replaced_atom_Å": {"Se": [2.52, 2.52, 2.52, 2.52]}, "by_charge": {"+1": {"nearest_atoms_Å": {"Se": [2.79, 2.79, 2.79, 3.02]}, "guest_off_its_site_Å": 0.78, "largest_move_of_a_host_atom_Å": 0.41, "the_cell's_moment_μB": 0, "highest_filled_orbital": {"eV": -0.18, "percent_on_the_guest": 2}, "lowest_empty_orbital": {"eV": 2.65, "percent_on_the_guest": 9}}}}, "HSE06": {"moments_and_shares": "Hirshfeld's and Voronoi's, in our DFT code", "nearest_atoms_of_the_replaced_atom_Å": {"Se": [2.52, 2.52, 2.52, 2.52]}, "by_charge": {"+1": {"nearest_atoms_Å": {"Se": [2.79, 2.79, 2.79, 2.99]}, "guest_off_its_site_Å": 0.77, "largest_move_of_a_host_atom_Å": 0.41, "the_cell's_moment_μB": 0, "highest_filled_orbital": {"eV": -0.2, "percent_on_the_guest": 1}, "lowest_empty_orbital": {"eV": 3.24, "percent_on_the_guest": 2}}}}, "DD-RSH-CAM": {"moments_and_shares": "Hirshfeld's and Voronoi's, in our DFT code", "nearest_atoms_of_the_replaced_atom_Å": {"Se": [2.51, 2.51, 2.51, 2.51]}, "by_charge": {"+1": {"nearest_atoms_Å": {"Se": [2.78, 2.78, 2.78, 2.97]}, "guest_off_its_site_Å": 0.77, "largest_move_of_a_host_atom_Å": 0.41, "the_cell's_moment_μB": 0, "highest_filled_orbital": {"eV": -0.2, "percent_on_the_guest": 1}, "lowest_empty_orbital": {"eV": 3.94, "percent_on_the_guest": 2}}}}}, "structure": {"host": {"relaxed_in": "r²SCAN", "relaxed_by": "our DFT code", "cell": {"a": 11.404}, "sites": [["Mg", "4a", 0, 0, 0], ["Zn", "4b", 0.5, 0.5, 0.5], ["Zn", "24g", 0.0001, 0.25, 0.25], ["Se", "16e", 0.128, 0.128, 0.128], ["Se", "16e", 0.6251, 0.6251, 0.6251]], "starting_structure": "an ordered model of a disordered alloy, made by putting other elements into a structure from the Materials Project or the Crystallography Open Database and relaxing it with the learned potential PET-OMat"}, "defect_in_r²SCAN": {"supercell_vectors_Å": [[0.0, 11.404, 0.0], [-11.404, 0.0, 0.0], [0.0, 0.0, 11.404]], "the_16_nearest_atoms_from_the_guest_by_charge_Å": {"+1": [["Se", 1.2, 1.2, 2.21], ["Se", 1.2, -2.21, -1.2], ["Se", -2.21, 1.2, -1.2], ["Se", -1.74, -1.74, 1.74], ["Zn", -0.55, 2.5, -2.5], ["Zn", 2.5, -0.55, -2.5], ["Zn", 2.5, 2.5, 0.55], ["Se", 3.75, 0.94, -0.94], ["Se", 0.94, 0.94, -3.75], ["Se", 0.94, 3.75, -0.94], ["Zn", 2.49, -0.49, 3.43], ["Zn", 2.5, -3.43, 0.5], ["Zn", -0.5, -3.43, -2.5], ["Zn", -3.43, -0.49, -2.49], ["Zn", -0.5, 2.5, 3.43], ["Zn", -3.43, 2.5, 0.5]]}}}, "notes": {"on all the methods": ["Charges from +1 to −1 were calculated, in a supercell of 64 atoms whose images lie 11.4 Å apart. There, at one mean-value k-point, away from Γ, VASP relaxed 25 defect structures with PBEsol, and then, with r²SCAN, the best at each charge that the defect held. A relaxation stops, often at its first step in the second functional, once it is predicted to gain under 4 meV more in the first or 8 meV in the second (16 after its first step), and that gain is counted. One that runs out of steps may have up to 50 meV left. The size correction (after Kumagai and Oba) uses a static permittivity of 9.2. Of the structures in PBEsol, 12 began from random distortions, at a charge of +1. Where PBEsol left other forms near the best there, the lowest few were relaxed in r²SCAN too. Last, two in PBEsol began from the best structure of a nearby charge. That stage found no clearly lower state that is counted. Since the first supercell's size can decide between close structures, three more of them, at a charge of +1, were relaxed in r²SCAN in a larger one too. No clearly lower state came of that.", "Only the nearest neighbours are listed, so longer bonds may be left out.", "Every value leaves out spin–orbit coupling, which in r²SCAN narrows the host's gap by 0.12 eV (6%).", "The host was relaxed with its symmetry kept. On a coarser k-mesh that both codes took, VASP's gap with the supercell's PAW files differs from our DFT code's in HSE06 by −0.019 eV (−0.7%), and in DD-RSH-CAM by −0.023 eV (−0.7%).", "DD-RSH-CAM's share of exact exchange comes from the electronic permittivity in r²SCAN, and wasn't made self-consistent. Fitted to the screening in the random-phase approximation on r²SCAN's bands, its inverse range is 1.22 Å⁻¹.", "The search can still miss a lower structure. In 91 settled defects of a random sample, twelve further random starting structures at each charge that they held lowered the least energy at some Fermi level by over 0.1 eV in 11, in r²SCAN's first supercell. The median of those falls was 0.4 eV (17% of the gap), and the largest 1.9 eV. Counting unstable charges too, 27 of 424 states fell by over 0.1 eV. This record's values include no such further random structures.", "To scale any error here, 0.1 eV is 4% of this crystal's gap in HSE06. The tests and other runs of ours that the methods' notes cite mostly used earlier builds of the programs."], "on r²SCAN": ["Aligned by the mean electrostatic potential, HSE06's valence-band top lies 0.34 eV below r²SCAN's, and its conduction-band bottom 0.20 eV above r²SCAN's, whose gap is 1.95 eV with the supercell's settings. Unless it is said below, a deep level stays put while those edges move, so its depth changes by that edge's shift.", "With r²SCAN, VASP also relaxed the states that are stable or nearly so in a larger supercell, of 128 atoms whose images lie 16.1 Å apart, and corrected them likewise. That changed their energies by +0.08 eV at +1. The results include those changes, while the structures are the first cell's. Any other charge takes the change of the nearest one that was repeated. Counting from the valence-band top, the first cell alone gave (+1/0) shallow, about 0.023 eV from the conduction-band bottom by a hydrogen-like model.", "The level (+1/0) is shallow: no deeper state of its electron was found by a search that began in PBEsol, and a hydrogen-like model with a calculated band mass of 0.14 free-electron masses binds it by roughly 0.023 eV. No negative state was found to be stable in the gap (though the crossing (+1/−1) lies only 0.33 eV inside the conduction band).", "At a charge of +1, it has 4 Se at 2.79 to 3.02 Å, where Mg had 4 Se at 2.53 Å, and lies 0.8 Å off the site.", "At a charge of −1 it or the atoms near it can rearrange, but the best such structure that was found misses being stable by 0.69 eV where it comes nearest: it has 4 Se at 2.81 to 2.91 Å and 2 Zn at 3.06 to 3.34 Å, where Mg had 4 Se at 2.53 Å, and lies 0.3 Å off the site, and one Zn atom has moved 1.3 Å towards the defect's site.", "These energies put the crystal 8 meV per atom above its competing phases of other formulas, which is within the functional's error, so it is taken as level with them, which narrows the chemical potentials' range or fixes them.", "Where La has a partly filled d or f shell, its levels are less sure, since r²SCAN misplaces such a shell. At a charge of −1 the extra electrons spread widely from each of the search's usual starting structures that settled in PBEsol, whose conduction band lies too low. So three distorted starting structures were relaxed again at a k-point where that band lies 0.82 eV higher. The lowest structure that kept those electrons localised was relaxed in r²SCAN at the usual k-point, and kept them there too.", "HSE06 often makes so wide a gap too narrow, by a few tenths of an eV or, in the widest, by over 2 eV, so levels may lie further from one edge or both than is given, and one just inside the true gap may be missed. The edges' error also passes into the formation energies of charged states, and of those with a shallow or localised carrier.", "The chemical potentials rest on energies at 0 K in r²SCAN, by our DFT code, of the elements, the host and any competing phases, each relaxed within its symmetry and searched for lower magnetic states in small cells. Those phases were picked from lists of known and predicted crystals by earlier calculations and learned potentials' estimates, so one may have been missed. Unmeasured cells that seem to be only the host with a little of the guest weren't counted.", "The potentials depend on a compound of which our lists have no measured structure. If it isn't really so stable, the defect would usually cost less."], "on HSE06": ["Our DFT code then relaxed the perfect cell and three of the defect's structures in HSE06, on the same lattice. The perfect cell's atoms hardly moved. The valence-band top and the gap of 2.50 eV are HSE06's by our DFT code for the crystal's own cell, whose atoms were relaxed likewise, but on a k-mesh and with its symmetry kept. That hardly changed the gap.", "At each structure's end our DFT code searched for a lower electronic state, with the net spin free. The atoms were held in that search, so it can miss a state that is lower only once they have moved. For the states that count it found none more than 0.03 eV lower.", "With r²SCAN, VASP also relaxed the states that are stable or nearly so in a larger supercell, of 128 atoms whose images lie 16.1 Å apart, and corrected them likewise. That changed their energies by +0.08 eV at +1. HSE06 wasn't run in that cell, and its energies at those charges are given the same changes. Any other charge takes the change of the nearest one that was repeated.", "As the Fermi level rises through the gap, the defect's charge goes from +1 to 0. (+1/0) is shallow: no deeper state of its electron was found, and a hydrogen-like model with a calculated band mass of 0.14 free-electron masses binds it by roughly 0.023 eV. No negative state was found to be stable in the gap (though the crossing (+1/−1) lies only 0.43 eV inside the conduction band).", "Counting from the valence-band top, the study from r²SCAN's energies, in the same gap, has (+1/0) shallow, about 0.023 eV from the conduction-band bottom by a hydrogen-like model.", "At a charge of +1, it has 4 Se at 2.79 to 2.99 Å, where Mg had 4 Se at 2.53 Å, and lies 0.8 Å off the site.", "In HSE06 some of the charge is in a band at a charge of 0, so that state is left out.", "The defect's own relaxation in HSE06 gained 0.01 eV at +1 and 0.02 eV at −1.", "Where La has a partly filled d or f shell, its levels are less sure, since its starting structures and spins come from semilocal functionals, and a hybrid too can misplace such a shell. At a charge of −1 the extra electrons spread widely from each of the search's usual starting structures that settled in PBEsol, whose conduction band lies too low. So three distorted starting structures were relaxed again at a k-point where that band lies 0.82 eV higher. The lowest structure that kept those electrons localised was relaxed in r²SCAN at the usual k-point, and kept them there too.", "These further numbers aren't settled. A state at a charge of 0 isn't counted, since some of the charge is in a band. If it is counted, then by HSE06's own states, at +1, 0 and −1, (+1/0) lies 0.52 eV inside the conduction band. The energy of so spread an electron depends on the cell. At its one k-point, the perfect crystal's lowest empty level lies 0.86 eV above the conduction-band bottom, and the electron gains up to 0.09 eV by exchange with itself.", "A shallow level's depth isn't the hybrid's own, since the model takes the mass and permittivity that the study in r²SCAN used. HSE06 often makes so wide a gap too narrow, by a few tenths of an eV or, in the widest, by over 2 eV, so levels may lie further from one edge or both than is given, and one just inside the true gap may be missed."], "on DD-RSH-CAM": ["Our DFT code then relaxed the perfect cell and three of the defect's structures in DD-RSH-CAM, on the same lattice. The perfect cell's atoms moved by up to 0.01 Å, which gained 0.02 eV, and the defect's structures were given the same moves beforehand. The valence-band top and the gap of 3.20 eV are DD-RSH-CAM's by our DFT code for the crystal's own cell, whose atoms were relaxed likewise, but on a k-mesh and with its symmetry kept. That hardly changed the gap. DD-RSH-CAM's share of exact exchange falls from 100% at short range to 16% at long range, which is the inverse of the crystal's electronic permittivity, and is half way between at 0.4 Å.", "At each structure's end our DFT code searched for a lower electronic state, with the net spin free. The atoms were held in that search, so it can miss a state that is lower only once they have moved. For the states that count it found none more than 0.03 eV lower.", "With r²SCAN, VASP also relaxed the states that are stable or nearly so in a larger supercell, of 128 atoms whose images lie 16.1 Å apart, and corrected them likewise. That changed their energies by +0.08 eV at +1. DD-RSH-CAM wasn't run in that cell, and its energies at those charges are given the same changes. Any other charge takes the change of the nearest one that was repeated.", "As the Fermi level rises through the gap, the defect's charge goes from +1 to 0. (+1/0) is shallow: no deeper state of its electron was found, and a hydrogen-like model with a calculated band mass of 0.14 free-electron masses binds it by roughly 0.023 eV. No negative state was found to be stable in the gap (though the crossing (+1/−1) lies only 0.18 eV inside the conduction band).", "Counting from the valence-band top, the study from r²SCAN's energies, in HSE06's gap of 2.5 eV, has (+1/0) shallow, about 0.023 eV from the conduction-band bottom by a hydrogen-like model.", "At a charge of +1, it has 4 Se at 2.78 to 2.97 Å, where Mg had 4 Se at 2.52 Å, and lies 0.8 Å off the site.", "At a charge of −1 it can rearrange, but the best such structure that was found misses being stable by 0.38 eV where it comes nearest: it has 4 Se at 2.80 to 2.92 Å and 2 Zn at 3.11 to 3.32 Å, where Mg had 4 Se at 2.52 Å, and lies 0.3 Å off the site, and one Zn atom has moved 1.2 Å towards the defect's site.", "In DD-RSH-CAM some of the charge is in a band at a charge of 0, so that state is left out.", "The defect's own relaxation in DD-RSH-CAM gained 0.01 eV at +1 and 0.04 eV at −1.", "Where La has a partly filled d or f shell, its levels are less sure, since its starting structures and spins come from semilocal functionals, and a hybrid too can misplace such a shell. At a charge of −1 the extra electrons spread widely from each of the search's usual starting structures that settled in PBEsol, whose conduction band lies too low. So three distorted starting structures were relaxed again at a k-point where that band lies 0.82 eV higher. The lowest structure that kept those electrons localised was relaxed in r²SCAN at the usual k-point, and kept them there too.", "These further numbers aren't settled. A state at a charge of 0 isn't counted, since some of the charge is in a band. If it is counted, then by DD-RSH-CAM's own states, at +1, 0 and −1, (+1/0) lies 0.33 eV inside the conduction band. The energy of so spread an electron depends on the cell. At its one k-point, the perfect crystal's lowest empty level lies 0.85 eV above the conduction-band bottom, and the electron gains up to 0.26 eV by exchange with itself.", "A shallow level's depth isn't the hybrid's own, since the model takes the mass and permittivity that the study in r²SCAN used."]}, "run_times": ["HSE06 single point, with a search for lower states, in our DFT code (64 atoms): 235 s on 8 vCPUs (AMD EPYC).", "HSE06 relaxation, with a search for lower states, in our DFT code, 4 runs (64 atoms): 91 to 410 s each on 8 vCPUs (AMD EPYC).", "HSE06 band edges of the host in our DFT code (16 atoms): 20 s on 16 vCPUs (AMD EPYC).", "HSE06 relaxation of the host's own cell in our DFT code (16 atoms): 105 s on 8 vCPUs (Intel Xeon).", "HSE06 band edges of the host in our DFT code (16 atoms): 64 s on 8 vCPUs (AMD EPYC).", "DD-RSH-CAM single point, with a search for lower states, in our DFT code (64 atoms): 280 s on 8 vCPUs (AMD EPYC).", "DD-RSH-CAM relaxation, with a search for lower states, in our DFT code, 4 runs (64 atoms): 210 to 2,406 s each on 8 vCPUs (AMD EPYC, Intel Xeon).", "DD-RSH-CAM band edges of the host in our DFT code (16 atoms): 48 s on 16 vCPUs (AMD EPYC).", "DD-RSH-CAM relaxation of the host's own cell in our DFT code (16 atoms): 224 s on 8 vCPUs (Intel Xeon).", "DD-RSH-CAM band edges of the host in our DFT code (16 atoms): 260 s on 8 vCPUs (Intel Xeon).", "HSE06 single point of a reference in our DFT code, 2 runs (2 to 4 atoms): 17 to 62 s each on 8 vCPUs (AMD EPYC).", "r²SCAN single point, with a search for lower states, in our DFT code, 2 runs (64 atoms): 57 to 99 s each on 8 vCPUs (AMD EPYC, Intel Xeon).", "r²SCAN single point of a reference in our DFT code, 2 runs (2 to 4 atoms): 3 to 6 s each on 8 vCPUs (AMD EPYC)."]}